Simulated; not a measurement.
{"formula": "BaRu2O6", "space_group": "P-31m", "property": "a calculation that gave no result", "of": {"calculation": "a search for hops in a learned potential", "settings": {"ion": "O", "by": "interstitial"}}, "method": {"name": "a search for hops in a learned potential, for the crystal as relaxed in r²SCAN", "program": "UPET 0.3.1, and the DFT code"}, "notes": ["The remaining notes are on the crystal's structure and ground state.", "r²SCAN can choose the wrong magnetic order, or give one to a crystal that really has none."], "caution": "The crystal's structure or ground state is in some doubt; see the notes after the results.", "structure": {"cell": {"a": 5.248, "c": 5.636}, "sites": [["Ba", "1a", 0, 0, 0], ["Ru", "2d", "1/3", "2/3", 0.5], ["O", "6k", 0.385, 0, 0.3123]], "relaxed_in": "r²SCAN", "starting_structure": "a calculated one from the Open Quantum Materials Database"}, "ground_state": {"method": "r²SCAN", "program": "dft", "energy_above_hull_meV_per_atom": 0, "magnetic_order": "antiferromagnetic"}, "notes_on_the_results": {"notes": ["No barrier is given for interstitial O, since the learned potential PET-OMat lets the extra O bond to another, as a neutral atom would and an ion wouldn't, so it may have missed the ion's own hops. So DFT had no sound path to calculate. The search ran in the learned potential PET-OMat, in a supercell of 54 atoms that repeats every 9.1 Å, with the crystal's lattice held. The interstitial and its saddles were then relaxed again in a cell of 324 atoms (15.7 Å), whose energies are given. The potential has no notion of charge. The interstitial can rest in several forms. The lowest turned up only along one of the paths, and is a pair of O atoms 1.44 Å apart that share one O site. Form A, which is 0.12 eV higher, is at (0.00, 0.47, 0.07), with 1 O at 1.41 Å. Form B, which is 0.48 eV higher, is at (0.33, 0.67, 0.11), with 1 Ru at 1.83 Å and 3 O at 2.33 Å. Form C, which is 0.67 eV higher, is at (0.09, 0.24, 0.40), with 1 Ru at 2.04 Å and 1 O at 1.43 Å. Energies are counted from the interstitial's lowest form. The interstitial's lowest hops are one from form B to form C, in which 2 atoms move together, by 1.98 and 1.19 Å, with its saddle at 0.72 eV (0.91 in the smaller cell); one from form A to form B, of 1.52 Å, at 0.77 eV; one from form A to form A, of 0.86 Å, at 0.79 eV; one from form B to form C, in which 2 atoms move together, by 2.86 and 1.19 Å, at 0.85 eV; one from form B to form C, in which 2 atoms move together, by 2.52 and 1.98 Å, at 0.86 eV in the smaller cell. A saddle that is given only for the smaller cell couldn't be followed into the larger. Of 40 candidate hops, 18 were followed to a saddle. The search dropped 8 of the 40 beforehand, for lying over about 5 eV halfway or for sliding to another resting place. As the potential relaxes them, without DFT, the hops that it followed to a saddle cross the crystal in the ab plane at 0.77 eV, which fails a check and may be far off. That figure doesn't count as a value. Every barrier, place, length and energy here, but the perfect crystal's, comes from structures that the learned potential relaxed and DFT didn't. The potential's own figures are also in doubt, since the interstitial's forms shift against each other by 0.19 eV between supercells of 54 and 324 atoms. Within one search, any second potential only recalculates the energies, with no atom moved, and its figures aren't given here.", "The remaining notes are on the crystal's structure and ground state.", "Without a U, the gap in r²SCAN of a compound with moments on an open d shell can be several times too narrow.", "The ground state leaves out spin–orbit coupling, which is strong on Ru, and can change or remove the moments, and with them the order and any gap."]}, "run_times": {"this_calculation": ["The learned potential PET-OMat, relaxations and nudged elastic bands for an interstitial's hops, then single points of the smaller cell in MACE-MPA-0 (55 atoms, at least 18 paths, minima and saddles relaxed again with 325 atoms): 4.1 h on 16 vCPUs (AMD EPYC)."]}}